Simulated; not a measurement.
{"formula": "NbWIrPt", "space_group": "Pmmm", "property": "Mössbauer parameters", "of": {"nucleus": "193Ir"}, "method": {"name": "r²SCAN", "program": "dft", "known_error": "These runs use's own PAW data, which differ from the ground state's."}, "notes": ["Spin–orbit coupling is left out, which can move the gradients at and beside W, Ir and Pt. In our tests it moved some heavy elements' by next to nothing, and Bi's in Bi₂Se₃ by over half."], "values": {"sites": {"Ir": {"isomer_shift_mm_per_s": 0.76, "quadrupole_splitting_mm_per_s": -1.74, "Vzz_1e21_V_per_m2": -11.3, "asymmetry": 0.01, "Vzz_axis": "along c"}}}, "structure": {"cell": {"a": 3.926, "b": 3.937, "c": 4.003}, "sites": [["Nb", "1a", 0, 0, 0], ["W", "1f", 0.5, 0.5, 0], ["Ir", "1g", 0, 0.5, 0.5], ["Pt", "1d", 0.5, 0, 0.5]], "relaxed_in": "r²SCAN", "starting_structure": "a calculated one from the Alexandria database"}, "ground_state": {"method": "r²SCAN", "program": "dft", "energy_above_hull_meV_per_atom": 67, "magnetic_order": "none"}, "notes_on_the_results": {"notes": ["The parameters are for atoms at rest. Velocities are for the γ ray of 73 keV. The splitting has the sign of eQVzz, for the ground level's tabulated quadrupole moment Q of +751 mb (Stone, IAEA, INDC(NDS)-0833, 2021).", "By Löwdin's projections in the DFT code, Ir's d orbitals hold 7.90 electrons, and dxy + dx²−y² − (dxz + dyz)/2 − dz² is +0.01, with z along the axis of Vzz. These counts move charge from anions to cations, so they compare only between sites with like neighbours, and to about 0.03 electron. A positive imbalance makes Vzz more positive, but uneven p orbitals, which aren't counted, often outweigh it.", "The isomer shift is against Ir metal, from the density at the nucleus by a straight line that is fitted to the measured shifts of 7 sites. So few sites make the known error itself unsure, and five of them are complex ions, which we calculated in salts of our own choice."]}, "run_times": {"this_property": ["r²SCAN single point with electric field gradients (4 atoms, 16,000 k-points): 4.1 min on 4 vCPUs (Intel Xeon).", "r²SCAN single point with electric field gradients on a coarser k-mesh as a check (4 atoms, 6,300 k-points): 90 s on 4 vCPUs (Intel Xeon).", "r²SCAN single point (4 atoms, 3,380 k-points): 25 s on 4 vCPUs (AMD EPYC).", "Together these used 24 vCPU-minutes."]}}